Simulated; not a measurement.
{"material": "amorphous C₅₁H₄₉ at 1.513 g/cm³", "nominal_atomic_percent": {"C": 51.0, "H": 49.0}, "how_its_cells_were_made": "Learned potentials (NEPs) cooled 6 melts of about 151 atoms (starting temperature 3700 to 4000 K) at 8.1 to 35 K/ps, at the stated density. Of several coolings of each, the amorphous one of lowest energy was annealed by the learned potential PET-MAD. The amorphous ones were 6 from NEP89. VASP, in r²SCAN+rVV10 without spin, then relaxed each glass's atoms at 0 K. Springs hindered gas molecules from forming while it was hot. The density is an input. So fast a quench leaves far more dangling bonds than a real film has, and the composition may really crystallise or unmix.", "remarks": ["Some of these results are doubtful; see the notes after them."], "cells": 6, "density": {"method": "It's an input.", "g_per_cm3": 1.51}, "pressure": {"method": "The static pressure at that density, in r²SCAN+rVV10 by our DFT code.", "known_error": "It was within 1.5 GPa of VASP's in 19 films. It depends on the quench, and isn't a prediction of a deposited film's stress.", "gpa": 4.0}, "thermal_conductivity": {"method": "Calculated by the harmonic theory of Allen and Feldman, in r²SCAN+rVV10 without spin, by our plane-wave PAW DFT code. That relaxed each cell's atoms again at its volume, to 0.003 eV/Å, and found its force constants by perturbation theory, at 500 eV and the k-point (¼, ¼, ¼). They were interpolated to 4×4×4 wavevectors. The long-ranged forces of the Born charges are left out in every cell, and the levels there are smeared by 0.05 eV. A mode's diffusivity sums its couplings to the others by the heat flux, and we gave that sum's delta function a Gaussian's standard deviation of 2.3 to 2.5 meV, which is four spacings of the lower half of the modes. The modes have Bose–Einstein statistics, and the structure is frozen at every temperature. Anharmonicity, the long free paths of sound waves, any electrons' heat and a film's interfaces are left out.", "known_error": "It failed its check, and can read far too low. For 17 films of silicon nitride, silicon and carbon at room temperature, it gave a median 0.7 of the measured value, and 0.4 to 1.0 for eight in ten. It told them apart no better than one constant does. Hydrogenated silicon came out at a third of the measured value, and a bulk diamond-like carbon at under a tenth. Three carbon films read 0.8 to 1.5 at room temperature, and 0.4 to 0.9 at 100 K.", "numerical_tests": "In tests on ten networks' cells, more k-points moved the value at 300 K by 1% or less, and the Born charges' forces by up to 3%. Twice the atoms raised silicon's by 11%. VASP's force constants, with our own sum, agreed within about 1% in one cell.", "cautions": ["Some of these results are doubtful; see the notes after them."], "at_300_k_w_per_m_k": 0.694, "its_standard_error_over_the_cells": 0.04, "by_cell_at_300_k_w_per_m_k": {"1": 0.791, "2": 0.673, "3": 0.555, "4": 0.732, "5": 0.798, "6": 0.612}, "thermal_diffusivity_at_300_k_mm2_per_s": 0.398, "by_temperature_w_per_m_k": {"100 K": 0.319, "150 K": 0.448, "200 K": 0.549, "250 K": 0.629, "300 K": 0.694, "400 K": 0.791, "500 K": 0.857, "600 K": 0.904}, "notes_on_the_results": {"cautions": ["In cell 1, some interpolated modes away from Γ are imaginary, and are left out.", "Cell 1: Its response to a field was very uneven, or off by over 10% by the program's estimate, so it was run again without the field."]}}, "minimum_thermal_conductivity": {"method": "Cahill and Pohl's formula, for comparison, with the speeds of sound from Voigt's averages of VASP's r²SCAN+rVV10 elastic constants. For those a learned potential proposed how the ions follow a strain.", "known_error": "For 17 films, the value at 300 K was a median 0.75 of the measured one, and 0.55 to 1.5 for eight in ten. It told them apart no better than one constant does.", "longitudinal_and_transverse_speeds_km_per_s": [7.08, 3.58], "at_300_k_w_per_m_k": 1.6, "at_high_temperature_w_per_m_k": 2.1}, "thermodynamics": {"method": "Our harmonic sums over the same r²SCAN+rVV10 modes of our DFT code, at constant volume.", "known_error": "They weren't checked against measurements. They leave out anharmonicity, expansion, the glass transition and the configurational entropy.", "heat_capacity_j_per_g_k": {"100 K": 0.339, "150 K": 0.547, "200 K": 0.748, "250 K": 0.949, "300 K": 1.15, "400 K": 1.54, "500 K": 1.87, "600 K": 2.14}, "vibrational_entropy_at_300_k_j_per_k_and_mole_of_atoms": 6.35, "zero_point_energy_mev_per_atom": 234.0}, "vibrations": {"method": "Our sums over the same harmonic r²SCAN+rVV10 modes and Allen–Feldman diffusivities of our DFT code, with the cells pooled. A participation ratio is 1 where all atoms share a mode's energy equally.", "known_error": "They weren't checked against measurements. In four cells of various glasses, VASP's wavenumbers agreed within about 5 cm⁻¹ (root mean square). So small a cell describes the lowest band poorly, and overstates a localised mode's participation ratio.", "columns": ["per cent of the modes", "their mean diffusivity in mm²/s", "per cent of the conductivity at 300 K", "their mean participation ratio at Γ"], "by_wavenumber_per_cm": {"0 to 200": [7.4, 0.709, 42.0, 0.28], "200 to 400": [10.7, 0.425, 31.5, 0.31], "400 to 600": [8.4, 0.327, 14.5, 0.32], "600 to 800": [7.5, 0.259, 6.8, 0.24], "800 to 1000": [10.8, 0.133, 3.1, 0.2], "1000 to 1200": [10.1, 0.09, 1.1, 0.17], "1200 to 1400": [14.8, 0.08, 0.8, 0.16], "1400 to 1600": [11.2, 0.046, 0.2, 0.1], "1600 to 1800": [2.7, 0.023, 0.0, 0.05], "2600 to 2800": [0.1, 0.0, 0.0, 0.01], "2800 to 3000": [1.8, 0.002, 0.0, 0.01], "3000 to 3200": [12.1, 0.004, 0.0, 0.02], "3200 to 3400": [2.4, 0.001, 0.0, 0.01]}}, "notes_on_the_results": {"remarks": ["The cells together hold free molecules, which a real film might lose: 2 C2H6, 5 CH4."]}, "run_times": ["r²SCAN+rVV10 relaxation, perturbation theory with a field and Allen–Feldman sums in our DFT code (151 atoms): 531 s on 16 vCPUs (AMD EPYC).", "r²SCAN+rVV10 relaxation, perturbation theory and Allen–Feldman sums in our DFT code, 6 runs (151 atoms): 671 to 752 s each on 16 vCPUs (AMD EPYC)."]}